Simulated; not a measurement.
{"formula": "CaCoFeF6", "space_group": "P4_2nm", "property": "lattice thermal conductivity", "of": {"temperature_K": 300}, "method": {"name": "the phonons' Boltzmann equation with three-phonon, four-phonon and isotope scattering but none by spins, and wave-like tunnelling between branches, on forces from r²SCAN+U", "program": "The DFT code, phono3py 4.13 and FourPhonon 1.3, with our own scripts for the force constants", "known_error": "In our test of r²SCAN near 300 K on 7 crystals with such strongly damped phonons, it was typically a factor of 1.4 from the measured value, and mostly too low. None of those was a metal or a magnet, or held hydrogen."}, "notes": ["The crystal is taken as perfectly ordered, and any mixing of its elements on one kind of site, as in a solid solution, would usually lower the conductivity, and greatly if their masses differ widely.", "The conductivity is a mean over directions, for the perfect lattice as it is at 0 K, whether or not that survives to this temperature.", "The force constants were fitted to the forces in 78 randomly displaced supercells, with Born charges found by perturbation theory with PBEsol+U, on the crystal as relaxed in that, with a U of 3.32 eV on Co and 3.5 eV on Fe.", "The forces are those of the ferrimagnetic state that was calculated, at 0 K. Heat that the spins carry is left out, and so is their scattering of phonons. That scattering would lower the lattice's part, above all where the spins are disordered. In our test at 300 K, MnF₂, MnO and MnTe, and NiO and Fe₂O₃ with a U, came out at 0.7 to 1.4 times their measured conductivities, but Cr₂O₃ at 3.4 times.", "The strongest bonds set the cubic forces' share, which says little of a loosely held atom.", "The carriers' medians are weighted by the heat that each mode carries, and that of the free path needn't be the product of the other two. These medians follow whichever modes still carry the heat, so more scattering can raise them.", "Branches are counted from the lowest at each wavevector.", "The phonons' mesh has 405 wavevectors, and a listed mode's share of the heat is that of all its equivalent wavevectors together. The modes nearest Γ also stand for the longer waves that the mesh misses, so their shares, and those of the lowest frequencies, depend on the mesh. The four-phonon rates are sampled at random, so the lifetime and share of a mode that is scattered mostly that way can be far off.", "Tunnelling between branches is in the conductivity, and is left out of the shares of the heat and of the medians.", "An element's sites are numbered in the order in which the structure lists them.", "The heat capacity and the diffusivity too are the vibrations' alone.", "Wavevectors q are in the reciprocal axes of the conventional cell.", "The remaining notes are on the crystal's structure and ground state.", "In our tests on five chlorides and bromides, the gap in r²SCAN with a U was up to 1.5 eV too narrow. We have tested no fluoride, whose gap may be several eV too narrow.", "r²SCAN+U can choose the wrong magnetic order, or give one to a crystal that really has none."], "caution": "Some of these results are doubtful; see the notes after them.", "values": {"conductivity_W_per_m_K": 3.3, "conductivity_by_axis_W_per_m_K": {"a": 3.0, "b": 3.0, "c": 4.0}, "isotopically_pure_conductivity_W_per_m_K": 3.4, "conductivity_in_100_nm_grains_W_per_m_K": 2.9, "conductivity_by_axis_within_one_100_nm_grain_W_per_m_K": {"a": 2.6, "b": 2.6, "c": 3.4}, "frequency_below_which_heat_is_carried_in_100_nm_grains_cm-1": {"50%": 77, "90%": 236}, "percent_of_heat_by_the_lowest_three_branches_in_100_nm_grains": 42, "lattice_thermal_diffusivity_mm2_per_s": 1.2, "isochoric_heat_capacity_MJ_per_m3_K": 2.73, "heat_carriers": {"median_free_path_nm": 7.4, "median_speed_km_per_s": 2.6, "median_lifetime_ps": 2.4, "percent_of_heat_capacity_that_carries_half_the_heat": 1.5}, "frequency_below_which_heat_is_carried_cm-1": {"50%": 65, "90%": 212}, "percent_of_heat_by_frequency_cm-1": {"0 to 50": 38, "50 to 100": 28, "100 to 150": 13, "150 to 200": 9, "200 to 250": 5, "250 to 300": 4, "over 300": 3}, "percent_of_heat_by_branch": {"1": 24, "2": 18, "3": 4, "4": 13, "5": 3, "6": 2, "7 to 54": 36}, "modes_that_carry_the_most_heat": [{"branch": 4, "at": "q = (0, 0, 1/5)", "equivalent_wavevectors": 2, "frequency_cm-1": 44, "speed_km_per_s": 6.6, "lifetime_ps": 21, "percent_of_heat": 4.9}, {"branch": 4, "at": "q = (1/9, 0, 1/5)", "equivalent_wavevectors": 8, "frequency_cm-1": 59, "speed_km_per_s": 5.8, "lifetime_ps": 5.0, "percent_of_heat": 3.5}, {"branch": 1, "at": "q = (1/9, 0, 1/5)", "equivalent_wavevectors": 8, "frequency_cm-1": 27, "speed_km_per_s": 2.6, "lifetime_ps": 23, "percent_of_heat": 3.5}, {"branch": 1, "at": "q = (1/9, 0, 0)", "equivalent_wavevectors": 4, "frequency_cm-1": 20, "speed_km_per_s": 2.6, "lifetime_ps": 36, "percent_of_heat": 3.3}, {"branch": 2, "at": "q = (1/9, 0, 1/5)", "equivalent_wavevectors": 8, "frequency_cm-1": 38, "speed_km_per_s": 3.9, "lifetime_ps": 9.8, "percent_of_heat": 3.1}, {"branch": 2, "at": "q = (1/9, 1/9, 1/5)", "equivalent_wavevectors": 8, "frequency_cm-1": 42, "speed_km_per_s": 3.4, "lifetime_ps": 12, "percent_of_heat": 2.7}, {"branch": 2, "at": "q = (1/9, 0, 0)", "equivalent_wavevectors": 4, "frequency_cm-1": 35, "speed_km_per_s": 4.3, "lifetime_ps": 10, "percent_of_heat": 2.6}, {"branch": 1, "at": "q = (2/9, 1/9, 1/5)", "equivalent_wavevectors": 16, "frequency_cm-1": 43, "speed_km_per_s": 3.2, "lifetime_ps": 6.6, "percent_of_heat": 2.1}], "heat_capacity_weighted_anharmonic_linewidth_percent_of_frequency": 4.5, "cubic_forces_at_classical_thermal_displacements_percent_of_harmonic": 24, "four_phonon_percent_of_heat_carrying_phonons_scattering": 23, "tunnelling_percent_of_conductivity": 23}, "structure": {"cell": {"a": 4.874, "c": 9.98}, "sites": [["Ca", "2a", 0, 0, 0], ["Co", "2a", 0, 0, 0.3327], ["Fe", "2a", 0, 0, 0.6671], ["F", "4c", 0.1811, 0.1811, 0.4968], ["F", "4c", 0.2054, 0.2054, 0.1775], ["F", "4c", 0.2071, 0.2071, 0.8261]], "relaxed_in": "r²SCAN+U (U = 2.3 eV on Co and 2.5 eV on Fe)", "starting_structure": "a calculated one from the Alexandria database"}, "ground_state": {"method": "r²SCAN+U", "program": "dft", "energy_above_hull_meV_per_atom": 41, "magnetic_order": "ferrimagnetic"}, "notes_on_the_results": {"notes": ["The conductivity would be 30% higher without four-phonon scattering, and unchanged in the relaxation-time approximation.", "Our own correction for the longest sound waves, which phono3py's mesh samples poorly, gives 9% of the conductivity.", "The grains' walls are taken to scatter every phonon. The conductivity in grains includes 0.78 W/(m K) of tunnelling, which was calculated again with the walls' scattering added to the modes' widths. The values by axis within one grain include tunnelling.", "Tunnelling isn't calculated again for the mean values without four-phonon scattering and with one isotope of each element, but is held at 0.78 W/(m K).", "By the fitted force constants, the lowest optical mode at Γ is 37 cm⁻¹, moving the atoms mostly perpendicular to c, with 100% of its kinetic energy on F (45% on F1 and 30% on F3); and the lowest mode of the waves that double the cell, at Z, is 40 cm⁻¹, moving the atoms mostly perpendicular to c, with 39% of its kinetic energy on F (16% on F2 and 16% on F3), 22% on Ca, 20% on Co and 19% on Fe. Under 40 cm⁻¹ the fit can be off by tens of cm⁻¹, and can hide a weak instability. A mode can be low because its atoms are heavy, so these shares needn't show which atom is held most loosely.", "At 300 K its phonons are strongly damped. Heat then also shifts their frequencies, which is left out, and can change the value by a third or more.", "A separate calculation of its harmonic spectrum, by frozen waves, found no imaginary mode at its own wavevectors."]}, "run_times": {"this_property": ["Drawing of randomly displaced supercells: 2 s on 4 vCPUs (AMD EPYC).", "r²SCAN+U single point, 82 runs (spin-polarised): from 28 s (54 atoms, 2×2×2 k-mesh) to 6.9 min (90 atoms, 6 k-points) on 16 vCPUs, summing to 3.5 h.", "PBEsol+U single point, 5 runs (18 atoms, spin-polarised): from 13 s (32 k-points, light settings) to 49 s (192 k-points) on 4 vCPUs (Intel Xeon), summing to 2.2 min.", "PBEsol+U search for the lowest filling of the orbitals, 2 runs (18 atoms, 18 k-points, spin-polarised, light settings): 18 to 75 s each on 4 vCPUs (Intel Xeon).", "PBEsol+U relaxation (18 atoms, 75 k-points, spin-polarised, 5 steps): 7 s on 16 vCPUs (AMD EPYC).", "PBEsol+U single point with band energies, 2 runs (18 atoms, 192 k-points, spin-polarised): 18 s (bands at 23 k-points) and 48 s (bands at 48 k-points) on 16 vCPUs (Intel Xeon).", "PBEsol+U DFPT permittivity and Born charges with their ground state (18 atoms, 75 k-points, spin-polarised): 3.0 min on 16 vCPUs (Intel Xeon).", "phono3py and FourPhonon, phonon Boltzmann transport with three-phonon scattering and randomly sampled four-phonon processes, after a fit of force constants to given forces (18 atoms, 405 three-phonon q-points): 2.7 min on 16 vCPUs (AMD EPYC).", "Together these used 59 vCPU-hours."]}}